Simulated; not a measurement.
{"formula": "ScZr2Ir3", "space_group": "P4/mmm", "property": "Mössbauer parameters", "of": {"nucleus": "193Ir"}, "method": {"name": "r²SCAN", "program": "dft", "known_error": "These runs use's own PAW data, which differ from the ground state's."}, "notes": ["Spin–orbit coupling is left out, which can move the gradients at and beside Ir. In our tests it moved some heavy elements' by next to nothing, and Bi's in Bi₂Se₃ by over half."], "values": {"sites": {"Ir1": {"isomer_shift_mm_per_s": 1.49, "quadrupole_splitting_mm_per_s": -1.5, "Vzz_1e21_V_per_m2": -9.76, "asymmetry": 0, "Vzz_axis": "along c (towards a neighbouring Ir)"}, "Ir2": {"isomer_shift_mm_per_s": 1.42, "quadrupole_splitting_mm_per_s": -1.34, "Vzz_1e21_V_per_m2": -8.69, "asymmetry": 0, "Vzz_axis": "along c (towards a neighbouring Ir)"}}, "mean_isomer_shift_mm_per_s": 1.45}, "structure": {"cell": {"a": 3.351, "c": 9.343}, "sites": [["Sc", "1a", 0, 0, 0], ["Zr", "2g", 0, 0, 0.3302], ["Ir", "1d", 0.5, 0.5, 0.5], ["Ir", "2h", 0.5, 0.5, 0.167]], "relaxed_in": "r²SCAN", "starting_structure": "a calculated one from the Alexandria database"}, "ground_state": {"method": "r²SCAN", "program": "dft", "energy_above_hull_meV_per_atom": 76, "magnetic_order": "none"}, "notes_on_the_results": {"notes": ["The parameters are for atoms at rest. Velocities are for the γ ray of 73 keV. The splitting has the sign of eQVzz, for the ground level's tabulated quadrupole moment Q of +751 mb (Stone, IAEA, INDC(NDS)-0833, 2021). A site's number counts its element's sites in the structure's order.", "By Löwdin's projections in the DFT code, Ir1's d orbitals hold 8.04 electrons, and dxy + dx²−y² − (dxz + dyz)/2 − dz² is +0.09, with z along the axis of Vzz; Ir2's d orbitals hold 8.08 electrons, and dxy + dx²−y² − (dxz + dyz)/2 − dz² is +0.09, with z along the axis of Vzz. These counts move charge from anions to cations, so they compare only between sites with like neighbours, and to about 0.03 electron. A positive imbalance makes Vzz more positive, but uneven p orbitals, which aren't counted, often outweigh it.", "The isomer shift is against Ir metal, from the density at the nucleus by a straight line that is fitted to the measured shifts of 7 sites. So few sites make the known error itself unsure, and five of them are complex ions, which we calculated in salts of our own choice."]}, "run_times": {"this_property": ["r²SCAN single point with electric field gradients (6 atoms, 3,888 k-points): 56 s on 4 vCPUs (Intel Xeon).", "r²SCAN single point with electric field gradients on a coarser k-mesh as a check (6 atoms, 1,800 k-points): 17 s on 4 vCPUs (Intel Xeon).", "r²SCAN single point (6 atoms, 864 k-points): 12 s on 4 vCPUs (AMD EPYC).", "Together these used 5.7 vCPU-minutes."]}}